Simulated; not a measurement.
{"formula": "Tl2CS3", "space_group": "C2/c", "property": "band gap", "method": {"name": "HSE06, without phonons or spin–orbit coupling, but for the values that name the coupling", "program": "dft", "known_error": "In our tests on 150 semiconductors to which it gave 1 to 4 eV, HSE06 missed the measured gap by 0.3 eV on average, and was up to about 1 eV too narrow in ionic ones."}, "notes": ["HSE06's band edges were sought on its k-mesh, at points where the ground state's bands lie at or near their edges, and where its own levels pointed to a narrower gap. So a place that symmetry doesn't fix is usually taken from those bands, and is only rough.", "The change that spin–orbit coupling makes to the gap is from HSE06 made self-consistent with it.", "In our tests on 16 gaps under 4 eV, HSE06 with the coupling was 0.2 eV narrower than measured on average, and it can be 1 eV narrower in an ionic crystal.", "Coordinates of k are in the reciprocal axes of the conventional cell."], "structure": {"cell": {"a": 11.365, "b": 6.227, "c": 9.114, "beta": 118.24}, "sites": [["Tl", "8f", 0.1614, 0.1761, 0.13], ["C", "4e", 0, 0.5456, 0.25], ["S", "4e", 0, 0.8219, 0.25], ["S", "8f", 0.1127, 0.4064, 0.4213]], "relaxed_in": "r²SCAN+rVV10", "starting_structure": "a calculated one from the Materials Project"}, "values": {"band_gap_eV": 2.14, "gap_type": "indirect", "valence_top_at": "near k = (0.22, 0.46, 0.21)", "conduction_bottom_at": "near k = (0.46, 0.25, −0.51)", "least_direct_gap_eV": 2.42, "least_direct_gap_at": "near k = (0.33, 0.2, −0.33)", "band_gap_with_spin_orbit_eV": 2.07, "least_direct_gap_with_spin_orbit_eV": 2.37}, "ground_state": {"method": "r²SCAN+rVV10", "program": "dft", "energy_above_hull_meV_per_atom": 90, "band_gap_eV": 1.67, "band_gap_with_spin_orbit_eV": 1.62, "magnetic_order": "none"}, "run_times": {"this_property": ["HSE06 single point with band energies, 2 runs (12 atoms): 10 s (15 k-points, bands at 3 k-points) and 16 s (45 k-points, bands at 9 k-points) on 16 vCPUs (AMD EPYC).", "HSE06+SOC single point with band energies (12 atoms, 15 k-points, bands at 3 k-points): 56 s on 16 vCPUs (AMD EPYC).", "Together these used 22 vCPU-minutes."]}}